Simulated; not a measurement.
{"fragment": "CH2CH2OH", "formula": "C2H5O", "covered_by": "F*, 10 in the cell, or 9.9 a nm²", "face": "Rh(111)", "about": "Part of a network of reactions for the thermal atomic layer deposition of Rh on itself. The slab was cut from the crystal at rev-vdW-DF2's lattice (a = 3.811 Å), and is 6.6 Å thick, with its lowest 50% of atoms held. In rev-vdW-DF2's tests of this slab with Cl, CO and an adatom, a finer k-mesh than the energies' moved an energy of adsorption by up to 0.01 eV (0.6%), a wider cell (where the site was the same) by 0.04 eV (2.1%), and more held layers by 0.06 eV (3.0%), where the percentages are of those energies' mean size. The clean slab has no moment in rev-vdW-DF2, but r²SCAN+rVV10 has a magnetic state that is 3 meV an atom lower, which isn't used.", "method": "Plane-wave PAW DFT in our DFT code. rev-vdW-DF2 made the structures and vibrations, from starts that learned potentials proposed, and r²SCAN+rVV10, optB88-vdW and RPBE are single points on those structures. optB88-vdW is close kin to rev-vdW-DF2, so their agreement shows little. RPBE has no dispersion, so it binds large fragments too weakly, to the slab and to each other. A star marks what is adsorbed. Energies are electronic, with no zero-point energy unless they say so. PET-MAD ran with D3 dispersion. The slab is Rh64, with its lowest 32 atoms held, in a cell of 1.01 nm² by 22.5 Å, with a dipole correction. Its k-mesh is 2×2 shifted for structures and 3×3 shifted for energies, which are extrapolated from a Gaussian smearing of 0.2 eV. Each energy had a search for lower electronic states. rev-vdW-DF2's also tested for a magnet, and the other methods have spin only where it found one. In a bond or a structure the slab's atoms are marked (s) and the layer's (l), and z is from the slab's highest atom under the layer alone. Atoms count as bonded within 1.22 times the sum of their covalent radii plus 0.1 Å, and hollows of different stacking aren't told apart. Wavenumbers are with the slab held still, so by the reduced mass the stretch of a bond to one of its atoms is too low, by up to about half where that atom is much the lighter. The layer is held still too, so the stretch of a heavy atom's bond to one of its light atoms can be several times too low. The layer's copies are spectators, and whatever the equation names is added to them. Every structure has that same count, which stay whole on the slab but are arranged anew, and its energy is taken against the layer alone, as its own search arranged it, which needn't be the lowest way. What is added can squeeze the spectators into the rest of a small cell, which can cost more than on a wide face at this coverage. Only a metal atom that is added, bare or in a complex, may bond to spectators, and not if one of its ligands is their like. Any other bond to one counts as another species, and so as another step. Whether such a layer would form, or last at a process's temperature, isn't tested here.", "the_layer_alone_in_rev-vdW-DF2": {"copies_by_their_bonds": {"F to 2 Rh": 4, "F to 1 Rh": 3, "F to 3 Rh": 3}}, "known_errors": ["Against 9 binding energies of H, O and small molecules on Ru, Rh and Ir, derived from measurements, the mean absolute error was 0.33 eV (29% of the mean size) in rev-vdW-DF2, 0.49 (43%) in r²SCAN+rVV10, 0.33 (29%) in optB88-vdW and 0.29 (25%) in RPBE. In rev-vdW-DF2, all of them were too strong. RPBE's error is mostly that of NH₃ and two alkanes, which it binds too weakly or not at all. In rev-vdW-DF2, 7 differences between them of over 0.2 eV (0.61 on average) were 25% off, and 100% had the right sign. So rev-vdW-DF2 missed our pass mark (0.2 eV and 25%, with differences under 50% off and 85% right in sign). Trends between faces are barely tested. No measured case had a halogen, a precursor or a large ligand, or was on Mo or a compound.", "That check is of clean faces. Among spectators only two values were checked, water's binding among O on Ru and CO's barrier to burning among O on Rh (with 0.44 of a layer, against the measured 0.5), and the mean absolute error was 0.18 eV (20% of the mean size) in rev-vdW-DF2, 0.33 (37%) in r²SCAN+rVV10, 0.18 (21%) in optB88-vdW and 0.27 (30%) in RPBE. These are too few for a pass.", "A lower arrangement may exist. A fragment that is no step's reactant has seldom had such a start.", "Of 161 random states and tops on covered faces, a search twice as long from another seed found one lower by over 0.1 eV for 29 (18%), by 1.12 eV at most, and only a higher one for 25. It found one for 1 of the 2 that had none.", "In 14 random cases with no spin in the narrower cells, VASP's r²SCAN+rVV10 gave the saddles' heights over their two ends within 0.008 eV of this program's on average (1.0% of their mean size), and 0.04 eV at worst."], "search": "The learned potential PET-MAD relaxed 72 starts, and then 32 changes to the lowest. Some were set aside, as it bonded to a spectator (20 starts); a spectator rose out of contact with the slab (3 starts). Another learned potential relaxed the lowest again. DFT relaxed 3 of the proposed structures.", "reaction": "2 CH4(g) + H2O(g) → CH2CH2OH* + 2.5 H2(g)", "its_energy_eV": {"covered": {"rev-vdW-DF2": 0.85, "r²SCAN+rVV10": 0.86, "optB88-vdW": 0.79, "RPBE": 2.49, "range": "1.70 eV, 136% of their mean size (0.07 eV without RPBE)", "signs": "agree"}, "clean": {"rev-vdW-DF2": 1.39, "r²SCAN+rVV10": 1.38, "optB88-vdW": 1.34, "RPBE": 2.63}}, "rise_from_the_clean_face_eV": {"rev-vdW-DF2": -0.55, "r²SCAN+rVV10": -0.52, "optB88-vdW": -0.56, "RPBE": -0.14, "range": "0.42 eV, 95% of their mean size (0.04 eV without RPBE)", "signs": "agree"}, "in_rev-vdW-DF2": {"bonded": "C to 1 Rh; O to 1 Rh", "bonded_on_the_clean_face": "C to 1 Rh; O to 1 Rh", "bonds_to_the_slab_Å": {"C1–Rh(s)": [2.12], "O7–Rh(s)": [2.07]}, "own_bonds_Å": {"C1–H2": 1.1, "C1–H3": 1.1, "C1–C4": 1.5, "C4–H5": 1.1, "C4–H6": 1.11, "C4–O7": 1.45, "O7–H8": 1.02}, "bader_charge_e": 0.26, "bader_charges_e": {"C1": -0.14, "H2": 0.08, "H3": 0.12, "C4": 0.43, "H5": 0.08, "H6": 0.07, "O7": -1.02, "H8": 0.65}, "work_function_eV": {"the_layer_alone": 7.8, "with_it": 6.89}, "wavenumbers_cm-1": "124 156 186 253 359 407 477 663 831 862 912 1000 1063 1128 1203 1303 1328 1371 1434 2823 2924 2943 3011 3031", "to_the_nearest_spectators_Å": ["H8–F(l) 1.55", "H3–F(l) 2.10", "H2–F(l) 2.19"], "structure_Å": "C1 0.00 0.00 2.13; H2 -0.92 -0.58 2.31; H3 0.87 -0.58 2.47; C4 -0.05 1.37 2.73; H5 0.92 1.88 2.73; H6 -0.40 1.31 3.78; O7 -0.97 2.27 2.04; H8 -1.96 2.17 2.28; Rh(s) 0.36 -0.08 0.04; Rh(s) -0.92 2.23 -0.02; F(l) -3.47 2.16 1.95; F(l) 1.82 -2.37 1.91; F(l) -1.26 -2.70 1.85"}, "run_times": ["a search for a fragment's layers with the learned potential PET-MAD (88 atoms): 1,709 s on 16 vCPUs (AMD EPYC).", "anneals by molecular dynamics, and relaxations with a learned potential, and not DFT (74 atoms): 104 s on one shared H100.", "relaxations with a learned potential, and not DFT, 2 runs (74 to 82 atoms): 1 s each on one shared H100.", "rev-vdW-DF2 relaxation of a slab in our DFT code, 7 runs (74 to 82 atoms): 43 to 156 s each on 16 vCPUs (AMD EPYC, Intel Xeon).", "rev-vdW-DF2 single point on a slab in our DFT code, with a search for lower electronic states, 3 runs (74 to 82 atoms): 16 to 499 s each on 16 vCPUs (AMD EPYC, Intel Xeon).", "a search for a fragment's poses with the learned potential PET-MAD (72 atoms): 469 s on 16 vCPUs (AMD EPYC).", "a search for a fragment's poses among spectators with the learned potential PET-MAD (82 atoms): 555 s on 16 vCPUs (AMD EPYC).", "r²SCAN+rVV10 single point on a slab in our DFT code, with a search for lower electronic states, 2 runs (74 to 82 atoms): 117 to 151 s each on 16 vCPUs (AMD EPYC).", "optB88-vdW single point on a slab in our DFT code, with a search for lower electronic states, 2 runs (74 to 82 atoms): 38 to 142 s each on 16 vCPUs (AMD EPYC, Intel Xeon).", "RPBE single point on a slab in our DFT code, with a search for lower electronic states, 2 runs (74 to 82 atoms): 30 to 38 s each on 16 vCPUs (AMD EPYC).", "rev-vdW-DF2 force constants of an adsorbate by finite differences in our DFT code, 2 runs (82 atoms): 553 to 681 s each on 16 vCPUs (Intel Xeon)."]}